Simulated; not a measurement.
{"formula": "Ca2Nb2O7", "space_group": "Fd-3m", "property": "surface energy and band edges", "of": {"face": "(3 3 1)", "terminations": ["O, with 2 O at 0.19 Å beneath it as cut", "3 O, with O at 0.57 Å beneath it as cut"]}, "method": {"name": "r²SCAN on a slab", "program": "dft"}, "notes": ["The cut parts a slightly buckled plane of atoms, and a face that ends in the whole plane can have very different values.", "The cut breaks 11.8 Ca–O (2.26 to 2.65 Å) and 7.6 Nb–O (1.97 Å) bonds per nm², for the two new faces together.", "The slab's two sides differ, so its energy and stress are their means, and any pair of numbers is in the order of the terminations.", "The slab is bare and stoichiometric. A learned potential (PET-OMat) chose its cut.", "The remaining notes are on the crystal's structure and ground state.", "A real form can lie above another if it is made at high pressure or temperature. DFT can also misrank two forms, as r²SCAN puts rutile above anatase, and hcp Co above bcc.", "The gap in r²SCAN is typically 20 to 30% too narrow, by our tests."], "caution": "Some of these results are doubtful; see the notes after them.", "structure": {"origin_choice": 2, "cell": {"a": 10.435}, "sites": [["Ca", "16c", 0, 0, 0], ["Nb", "16d", 0.5, 0.5, 0.5], ["O", "8a", 0.125, 0.125, 0.125], ["O", "48f", 0.4325, 0.125, 0.125]], "relaxed_in": "r²SCAN", "starting_structure": "a calculated one from the Materials Project", "slab": {"atoms": 176, "thickness_A": 19.2, "surface_cell": {"a": 7.38, "b": 16.5, "gamma": 77.1}}}, "values": {"mean_surface_energy_J_per_m2": null, "ionisation_energy_eV": null, "electron_affinity_eV": null}, "ground_state": {"method": "r²SCAN", "program": "dft", "energy_above_hull_meV_per_atom": 40, "magnetic_order": "none"}, "notes_on_the_results": {"notes": ["As cut, the slab has an electric field inside, from a polar cut or from charge that passes between its sides, and it wasn't relaxed. Another termination of this face needn't have one. Such a field tilts a slab's levels, and makes its energy depend on its thickness. So its figures are unreliable, and none is given as a value.", "The remaining notes are on the crystal's structure and ground state.", "The crystal lies 40 meV per atom above another structure of this formula, in space group Pna2_1."], "on_the_method": {"known_error": "None applies, since it gives no value."}}, "run_times": {"this_property": ["The learned potential PET-OMat, first guess at the structure, which DFT may not use (22 atoms): 10 s on 4 vCPUs (Intel Xeon).", "The learned potential PET-OMat, screening and relaxations of candidate slabs, 6 runs (at most 128 atoms): from 1.9 min (1 face) to 7.7 min (7 faces) on 16 vCPUs, summing to 23 min.", "r²SCAN single point, 21 runs: from 22 s (22 atoms, 99 k-points) to 22 min (176 atoms, 32 k-points, cell with vacuum) on 16 vCPUs, summing to 1.9 h.", "r²SCAN single point, 5 runs: from 16 s (22 atoms, 45 k-points) to 30 s (22 atoms, 44 k-points) on 4 vCPUs, summing to 2.0 min.", "r²SCAN single point with band energies (22 atoms, 3×3×3 k-mesh, bands at 1 k-point): 7 s on 4 vCPUs (AMD EPYC).", "HSE06 single point (22 atoms, 3×3×3 k-mesh): 15 s on 16 vCPUs (AMD EPYC).", "Together these used 37 vCPU-hours.", "These runs were for 7 cuts of its faces together."]}}